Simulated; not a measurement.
{"formula": "CoSnF6", "space_group": "R-3", "property": "electronic permittivity and Born charges", "method": {"name": "HSE06 perturbation theory, with the ions held, on the structure from r²SCAN+U (U = 2.3 eV on Co), in its magnetic order", "program": "dft", "known_error": "In our tests of HSE06 on 15 magnetic insulators, beside four in which it gave no value or didn't finish, the electronic permittivity was typically 6% from the measured one, and no crystal's mean error was much over 10%, except in two compounds of Eu, whose values were 20 and 51% too high."}, "notes": ["The indices and the reflectance, at normal incidence, hold well below the gap and above the vibrations, and the polarisability is by Clausius and Mossotti's relation. A single permittivity is a mean over directions, and the single index and the reflectance follow from the mean electronic permittivity. The principal indices are listed lowest first, and the birefringence is their spread.", "Tensors have x along a and y in the plane of a and b, and a Born tensor is that of the atom at its site's listed position, with a row for each direction of the field.", "The structure's stability wasn't tested in HSE06.", "The values leave out spin–orbit coupling.", "The remaining notes are on the crystal's structure and ground state.", "In our tests on five chlorides and bromides, the gap in r²SCAN with a U was up to 1.5 eV too narrow. We have tested no fluoride, whose gap may be several eV too narrow.", "r²SCAN+U can choose the wrong magnetic order, or give one to a crystal that really has none."], "values": {"electronic_permittivity": 2.2, "refractive_index": 1.48, "principal_refractive_indices": [1.481, 1.481, 1.49], "birefringence": 0.009, "reflectance_below_the_gap": 0.038, "electronic_polarisability_Å3_per_formula_unit": 7.31, "electronic_permittivity_tensor": [[2.19, 0, 0], [0, 2.19, 0], [0, 0, 2.22]], "born_charges_e": [{"site": "Co", "mean": 2.35, "tensor": [[2.27, -0.24, 0], [0.24, 2.27, 0], [0, 0, 2.49]]}, {"site": "Sn", "mean": 3.91, "tensor": [[3.88, 0.27, 0], [-0.27, 3.88, 0], [0, 0, 3.96]]}, {"site": "F", "mean": -1.04, "tensor": [[-1.15, -0.28, 0.42], [-0.27, -0.9, 0.28], [0.43, 0.27, -1.08]]}]}, "structure": {"cell": {"a": 5.176, "c": 13.853}, "sites": [["Co", "3a", 0, 0, 0], ["Sn", "3b", 0, 0, 0.5], ["F", "18f", 0.0066, 0.373, 0.2489]], "relaxed_in": "r²SCAN+U (U = 2.3 eV on Co)", "starting_structure": "a calculated one from the Materials Project"}, "ground_state": {"method": "r²SCAN+U", "program": "dft", "energy_above_hull_meV_per_atom": 0, "magnetic_order": "antiferromagnetic"}, "run_times": {"this_property": ["HSE06 single point (16 atoms, 16 k-points, spin-polarised): 30 s on 16 vCPUs (AMD EPYC).", "HSE06 DFPT permittivity and Born charges with their ground state (16 atoms, 16 k-points, spin-polarised): 4.6 min on 16 vCPUs (AMD EPYC).", "Together these used 82 vCPU-minutes."]}}